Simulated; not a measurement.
{"formula": "RuPt8", "space_group": "I4/mmm", "property": "plasma frequency and Fermi velocity", "method": {"name": "r²SCAN", "program": "The DFT code and BoltzTraP2 26.3.1", "known_error": "In our tests on 28 metals, its plasma frequencies missed the measured ones by 13% in the median and were mostly too high, most of all in the magnets Fe and FeSn, at 1.7 and 2.6 times the measured."}, "notes": ["BoltzTraP2 interpolated the bands from 159 irreducible k-points. The sums over the Fermi surface are at 300 K, without spin–orbit coupling. The plasma frequency is Drude's, unscreened. All electrons are taken to have one mean free path λ, which isn't calculated. Correlations that make electrons heavier are left out.", "These are the figures of the magnetic order that is given, and can change much with that order.", "The remaining notes are on the crystal's structure and ground state.", "The magnetic orders were compared without spin–orbit coupling, which is strong on Ru, and can change which is lowest.", "r²SCAN can give a metal moments that are too large, or that the real one lacks, and can choose the wrong order."], "values": {"plasma_frequency_eV": 6.01, "rms_fermi_velocity_1e5_m_per_s": 4.81, "resistivity_times_mean_free_path_1e-16_ohm_m2": 7.67, "lowest_plasma_frequency_eV": 5.9, "highest_plasma_frequency_eV": 6.21, "resistivity_times_mean_free_path_along_best_axis_1e-16_ohm_m2": 7.14, "resistivity_times_mean_free_path_along_worst_axis_1e-16_ohm_m2": 7.96, "spin_polarisation_of_current_percent": 31}, "structure": {"cell": {"a": 8.353, "c": 3.937}, "sites": [["Ru", "2a", 0, 0, 0], ["Pt", "8h", 0.3364, 0.3364, 0], ["Pt", "8i", 0.3307, 0, 0]], "relaxed_in": "r²SCAN", "starting_structure": "a calculated one, made by putting other elements into a structure from the Materials Project or the Crystallography Open Database and relaxing it with the learned potential PET-OMat"}, "ground_state": {"method": "r²SCAN", "program": "dft", "energy_above_hull_meV_per_atom": 0, "magnetic_order": "ferromagnetic"}, "notes_on_the_results": {"notes": ["The plasma frequency is 5.90 eV in the ab plane and 6.21 along c, with a root mean square of 6.01.", "The resistivity times λ is 7.96 × 10⁻¹⁶ Ω m² in the ab plane and 7.14 along c, with a harmonic mean of 7.67.", "The mean plasma frequency is 4.85 eV for the majority spin and 3.54 eV for the minority spin, which add in squares. In these sums the two spins have 0.46 and 0.45 states per eV and atom, with root-mean-square velocities of 5.45 and 4.04 × 10⁵ m/s. With one relaxation time, the current's spin polarisation is 31%, in favour of the majority spin."]}, "run_times": {"this_property": ["r²SCAN single point with band energies, 3 runs (9 atoms, 648 k-points, spin-polarised): from 36 s (bands at 78 k-points) to 51 s (bands at 320 k-points) on 4 vCPUs, summing to 2.1 min.", "BoltzTraP2, band interpolation and Boltzmann transport, 2 runs (9 atoms): 24 s (22 bands, 159 irreducible k-points) and 30 s (21 bands, 78 irreducible k-points) on 4 vCPUs (AMD EPYC).", "Together these used 12 vCPU-minutes."]}}